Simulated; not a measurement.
{"step": "CH2CHCHC* → CHCHCHC* + H*", "face": "CoSi(100)", "about": "Part of a network of reactions for the thermal atomic layer deposition of CoSi on itself. The slab was cut from the crystal at rev-vdW-DF2's lattice (a = 4.419 Å), and is 7.5 Å thick, with its lowest 50% of atoms held and Co and Si outermost. In rev-vdW-DF2 it had the lowest surface energy, by only 1 to 3%, of 29 endings of 6 low-index faces that aren't polar, each in its smallest cell, at chemical potentials midway between those of the film's equilibria with its two neighbouring solids. In rev-vdW-DF2's tests of this slab with Cl, CO and an adatom, a finer k-mesh than the energies' moved an energy of adsorption by up to 0.008 eV (0.5%), a wider cell (where the site was the same) by 0.005 eV (0.3%), and more held layers by 0.01 eV (0.7%), where the percentages are of those energies' mean size. The clean slab has no moment in rev-vdW-DF2, but r²SCAN+rVV10 has a magnetic state that is 20 meV an atom lower, which isn't used.", "method": "Plane-wave PAW DFT in our DFT code. rev-vdW-DF2 made the structures and vibrations, from starts that learned potentials proposed, and r²SCAN+rVV10, optB88-vdW and RPBE are single points on those structures. optB88-vdW is close kin to rev-vdW-DF2, so their agreement shows little, and RPBE has no dispersion, so it binds large fragments too weakly. A star marks what is adsorbed. Each fragment is alone in its cell on a clean face, where a film that grows is crowded and rough. Energies are electronic, with no zero-point energy unless they say so. The slab is Co48Si48, with its lowest 48 atoms held, in a cell of 1.17 nm² by 25 Å, with a dipole correction. Its k-mesh is 2×2 shifted for structures and 3×3 for energies, which are extrapolated from a Gaussian smearing of 0.2 eV. Each energy had a search for lower electronic states. rev-vdW-DF2's also tested for a magnet, and the other methods have spin only where it found one. Wavenumbers are with the slab held still, so by the reduced mass the stretch of a bond to one of its atoms is too low, by up to about half where that atom is much the lighter. Reactants and products are each at their lowest found, and apart, from runs that aren't among those timed here. Atoms count as bonded within 1.22 times the sum of their covalent radii plus 0.1 Å, and hollows of different stacking aren't told apart.", "search": "The learned potential PET-MAD began 18 scans and 40 guesses with the bonds half made, and refined the lowest, which it also tried at 24 other places. Another learned potential climbed from 32 copies of the lowest tops. DFT tried 3 of the lowest paths, and a lower one may exist. Moves between sites and conformers are taken to be faster than the step. One calculator jumped between all these structures, which is the likely cause of any warning on its trajectory's energy.", "known_errors": ["Against 15 barriers of small molecules on Ru, Rh, Ir and NiAl, derived from measurements (three are those of functionals that match molecular beams, one of them RPBE), the mean absolute error was 0.41 eV (46% of the mean size) in rev-vdW-DF2, 0.50 (55%) in r²SCAN+rVV10, 0.35 (39%) in optB88-vdW and 0.16 (18%) in RPBE. On average rev-vdW-DF2 put the 7 from the gas 0.56 eV (77%) too low, the 5 splittings on the surface 0.29 eV (31%) too low and the 3 recombinations 0.28 eV (22%) too high. In rev-vdW-DF2, 29 differences between them of over 0.2 eV (0.87 on average) were 58% off, and 86% had the right sign. So rev-vdW-DF2 missed our pass mark (0.2 eV and 25%, with differences under 50% off and 85% right in sign). RPBE met it. Trends between faces are barely tested. No measured case had a halogen, a precursor or a large ligand, or was on Mo or a silicide.", "A random 162 steps were searched again on PET-MAD alone, about three times as hard and from another seed. In rev-vdW-DF2 its top was over 0.1 eV lower (about 14% of a typical barrier) in 24, and that much higher in 11. Only 10 of the lower ones were converged saddles that lead to the products, and those were at most 0.5 eV lower.", "As a test of the program alone, VASP made r²SCAN+rVV10 single points on the same structures for 1099 steps of smaller fragments without spin. Its barriers differed from our DFT code's by a mean 0.004 eV (0.6% of their mean size), and by at most 0.03."], "outcome": "The top is a saddle that was converged on DFT's forces, with a negative curvature along its mode. DFT relaxations from its two sides gave the structures before and after it. Those could stop at 0.05 eV/Å, so either may be a shelf and no true minimum.", "top_above_the_reactants_eV": {"rev-vdW-DF2": 0.4, "r²SCAN+rVV10": 0.37, "optB88-vdW": 0.4, "RPBE": 0.36, "range": "0.04 eV, 10% of their mean size (0.03 eV without RPBE)"}, "reaction_energy_eV": {"rev-vdW-DF2": -0.12, "r²SCAN+rVV10": -0.21, "optB88-vdW": -0.07, "RPBE": 0.06, "range": "0.27 eV, 235% of their mean size (0.14 eV without RPBE)", "signs": "differ, but only by RPBE's"}, "rates": {"about": "By transition-state theory, at kT/h over the highest in free energy of the top and the two sides, with no tunnelling, diffusion or count of equivalent paths. Where two fragments meet, a constant is per site, and is to be multiplied by both coverages. The adsorbate's atoms vibrate harmonically on a rigid slab, with imaginary modes and those under 50 cm⁻¹ raised to that, which understates the entropy of what is loosely bound.", "°C": [200, 300, 400], "forward": {"rev-vdW-DF2_zero_point_change_to_the_top_eV": -0.13, "rev-vdW-DF2_prefactor_over_the_top_at_300_°C_per_s": "5.1e+12", "log10_rate_constant_per_s": {"rev-vdW-DF2": [9.8, 10.3, 10.7], "r²SCAN+rVV10": [10.2, 10.6, 11.0], "optB88-vdW": [9.8, 10.4, 10.7], "RPBE": [10.2, 10.7, 11.0], "range": [0.4, 0.4, 0.3], "range_without_RPBE": [0.4, 0.3, 0.3]}}, "backward": {"rev-vdW-DF2_zero_point_change_to_the_top_eV": -0.02, "rev-vdW-DF2_prefactor_over_the_top_at_300_°C_per_s": "2.5e+13", "log10_rate_constant_per_s": {"rev-vdW-DF2": [8.0, 9.0, 9.7], "r²SCAN+rVV10": [7.3, 8.4, 9.2], "optB88-vdW": [8.5, 9.4, 10.1], "RPBE": [10.3, 10.9, 11.3], "range": [3.0, 2.5, 2.1], "range_without_RPBE": [1.2, 1.0, 0.9]}}}, "in_rev-vdW-DF2": {"apart": {"CH2CHCHC*": "C to 2 Co and 2 Si; C to 1 Co (×3)", "CHCHCHC*": "C to 2 Co and 2 Si; C to 1 Co (×2); C to 1 Co and 1 Si", "H*": "H to 1 Co and 1 Si"}, "along_the_path": {"before": {"eV_against_the_top_on_the_structures_mesh": -0.17, "parting_C6–H8_Å": 1.2, "bonded": "C to 2 Co and 2 Si; C to 1 Co and 1 Si; H to 1 Co"}, "top": {"eV_against_the_top_on_the_structures_mesh": 0.0, "parting_C6–H8_Å": 1.61, "bonded": "C to 2 Co and 2 Si; C to 1 Co and 1 Si; H to 1 Co"}, "after": {"eV_against_the_top_on_the_structures_mesh": -0.21, "parting_C6–H8_Å": 2.29, "bonded": "C to 2 Co and 2 Si; C to 1 Co and 1 Si; H to 1 Co and 1 Si"}}, "at_the_top": {"bonds_to_the_slab_Å": {"C1–Si(s)": [1.84, 1.91], "C1–Co(s)": [2.22, 2.25], "C6–Si(s)": [1.97], "C6–Co(s)": [2.02], "H8–Co(s)": [1.51]}, "own_bonds_Å": {"C1–C2": 1.46, "C2–H3": 1.1, "C2–C4": 1.37, "C4–H5": 1.1, "C4–C6": 1.46, "C6–H7": 1.1}, "bader_charge_e": -2.22, "bader_charges_e": {"C1": -1.54, "C2": -0.01, "H3": 0.02, "C4": -0.01, "H5": 0.02, "C6": -0.68, "H7": 0.04, "H8": -0.05}, "work_function_eV": {"clean": 4.79, "with_it": 4.5}, "d_band_centre_of_the_bonded_atoms_when_clean_eV": -1.15, "largest_move_of_a_slab_atom_Å": 0.3, "wavenumbers_cm-1": "767i 152 198 306 325 353 434 513 557 638 735 795 909 959 981 1106 1201 1241 1372 1506 1898 2984 3014 3041", "structure_Å": "C1 0.00 0.00 0.66; C2 -0.39 -0.29 2.03; H3 -0.01 0.41 2.79; C4 -1.28 -1.23 2.47; H5 -1.49 -1.24 3.54; C6 -1.99 -2.22 1.67; H7 -2.57 -2.93 2.28; H8 -0.94 -3.41 1.41; Co(s) -1.58 -0.21 -0.89; Si(s) 0.54 -1.21 -0.71; Si(s) -0.02 1.73 0.05; Co(s) 2.10 0.43 -0.01; Si(s) -3.11 -1.64 0.16; Co(s) -1.00 -2.82 0.02"}}, "run_times": ["a search for a fragment's poses with the learned potential PET-MAD (104 atoms): 953 s on 16 vCPUs (AMD EPYC).", "a search for a step's saddles with the learned potential PET-MAD (104 atoms): 570 s on 16 vCPUs (AMD EPYC).", "rev-vdW-DF2 search for a saddle and its ends in our DFT code, with the learned potential PET-MAD choosing the steps, 2 runs (104 atoms): 510 to 657 s each on 16 vCPUs (AMD EPYC).", "rev-vdW-DF2 relaxation of a slab in our DFT code (96 atoms): 26 s on 16 vCPUs (AMD EPYC).", "rev-vdW-DF2 single point on a slab in our DFT code, with a search for lower electronic states, 3 runs (96 to 104 atoms): 18 to 826 s each on 16 vCPUs (AMD EPYC).", "r²SCAN+rVV10 single point on a slab in our DFT code, with a search for lower electronic states, 2 runs (96 to 104 atoms): 173 to 247 s each on 16 vCPUs (AMD EPYC).", "optB88-vdW single point on a slab in our DFT code, with a search for lower electronic states, 2 runs (96 to 104 atoms): 42 to 79 s each on 16 vCPUs (AMD EPYC).", "RPBE single point on a slab in our DFT code, with a search for lower electronic states, 2 runs (96 to 104 atoms): 36 to 71 s each on 16 vCPUs (AMD EPYC).", "searches for saddles and their ends with a learned potential, and not DFT (104 atoms): 21 s on one shared H100.", "rev-vdW-DF2 force constants of an adsorbate by finite differences in our DFT code, 2 runs (104 atoms): 466 to 598 s each on 16 vCPUs (AMD EPYC)."]}